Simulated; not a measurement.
{"formula": "K2AgNbS4", "space_group": "Fddd", "property": "relaxed structure and formation energy", "method": {"name": "r²SCAN+rVV10", "program": "dft", "known_error": "On compounds with a large volume per atom in our tests, it missed measured formation enthalpies by 0.06 eV per atom and volumes by 1.7% on average. Its competing phases and elements may have used any of our builds. Put on one zero, their energies agreed within 0.13 meV per atom in nine of ten, but about one magnetic run in fifty ended in another state."}, "notes": ["The hull is built from a list of measured and predicted phases of these elements, in the same method. Most of those were relaxed by a learned potential and then loosely by DFT, which in a few left the potential's cell as it was.", "In our tests the cohesive energies of 22 transition metals missed by 0.4 eV per atom on average, and a compound carries its elements' errors in proportion.", "The formation energy is relative to bcc K, fcc Ag, bcc Nb and orthorhombic S₈.", "r²SCAN+rVV10 puts Cu's and Ag's filled d levels too high, so such a compound's gap is typically 0.6 to 1.1 eV too narrow, and can close."], "caution": "Some of these results are doubtful; see the notes after them.", "values": {"formation_energy_eV_per_atom": -1.162, "energy_above_hull_meV_per_atom": 0, "cohesive_energy_eV_per_atom": 4.17, "band_gap_eV": 2.4, "gap_is_direct": true, "least_direct_gap_eV": 2.4, "density_g_per_cm3": 3.14, "volume_Å3_per_atom": 26.93, "magnetic_order": "none", "dimensions_of_bonding": 3, "is_polar": false, "nearest_neighbours_Å": {"Nb–S": 2.29, "Ag–S": 2.54, "K–S": 3.31}, "neighbours": {"K": "8 S at 3.31 to 3.68 Å", "Ag": "4 S at 2.54 Å and 2 Nb at 2.94 Å [AgS₄ tetrahedron, angles 97 to 117°]", "Nb": "4 S at 2.29 Å and 2 Ag at 2.94 Å [NbS₄ tetrahedron, angles 106 to 113°]", "S": "1 Nb at 2.29 Å, 1 Ag at 2.54 Å (Nb–S–Ag 75°) and 4 K at 3.31 to 3.68 Å"}, "shortest_distances_of_other_pairs_Å": {"K–Ag": 3.9, "K–Nb": 3.9}, "lowest_mixture_of_other_formulas": [{"formula": "K3Ag3Nb2S8", "space_group": "C2/c", "share_of_atoms": 0.667, "formation_energy_eV_per_atom": -1.009, "structure_is_from": "the Materials Project"}, {"formula": "K3NbS4", "space_group": "Pnma", "share_of_atoms": 0.333, "formation_energy_eV_per_atom": -1.453, "structure_is_from": "the Materials Project"}], "energy_above_that_mixture_meV_per_atom": -5}, "measured": ["Measured at an unlisted temperature: a = 5.913 Å, b = 13.201 Å and c = 22.645 Å (Klepp and Gabl, European Journal of Solid State Inorganic Chemistry 34, 1119, 1997; COD 4027809). The relaxed volume is 2.5% smaller. In the measured cell, the relaxed fractional coordinates put every atom within 0.03 Å of its measured place.", "Measured: volume 27.62 Å³/atom (diffraction)."], "structure": {"origin_choice": 2, "cell": {"a": 5.889, "b": 13.079, "c": 22.374}, "sites": [["K", "16g", 0.125, 0.125, 0.4434], ["Ag", "8a", 0.125, 0.125, 0.125], ["Nb", "8b", 0.125, 0.125, 0.625], ["S", "32h", 0.0904, 0.2701, 0.9343]], "relaxed_in": "r²SCAN+rVV10", "before_relaxation": {"source": "a measured one from the Crystallography Open Database", "space_group": "Fddd", "origin_choice": 2, "cell": {"a": 5.913, "b": 13.201, "c": 22.645}, "sites": [["K", "16g", 0.125, 0.125, 0.4444], ["Ag", "8a", 0.125, 0.125, 0.125], ["Nb", "8b", 0.125, 0.125, 0.625], ["S", "32h", 0.0884, 0.2715, 0.9334]]}}, "notes_on_the_results": {"notes": ["A learned potential took the relaxation's first steps, and DFT finished it. Its relaxation looked for no distortion of lower symmetry, except any that an order of spins or orbitals brings. A separate calculation of its harmonic phonons, in the same method, gave an imaginary mode. That may mean that the crystal would distort at 0 K. These values are for the structure as given.", "Through its 4 S, Ag shares edges with 2 Nb. Through its 4 S, Nb shares edges with 2 Ag. That count leaves out K.", "No other structure of this formula was found to lie lower.", "The relaxed crystal is itself among the listed phases, one from the Materials Project, and the Materials Project or the COD lists a sample in its space group.", "No moments survive from a start with parallel spins.", "The band gap is direct, at a point near k = (0.49, 0, 0). Here k is in the reciprocal axes of the conventional cell."]}, "run_times": {"relaxation_and_ground_state": ["r²SCAN+rVV10 single point (16 atoms, 20 k-points, spin-polarised): 15 s on 4 vCPUs (AMD EPYC).", "r²SCAN+rVV10 single point (16 atoms, 120 k-points): 8 s on 16 vCPUs (AMD EPYC).", "r²SCAN+rVV10 relaxation (16 atoms, 20 k-points, 5 steps): 8 s on 16 vCPUs (AMD EPYC).", "r²SCAN+rVV10 single point with band energies, 3 runs (16 atoms, 20 k-points): from 6 s (bands at 28 k-points) to 11 s (bands at 40 k-points) on 16 vCPUs (AMD EPYC), summing to 27 s.", "Together these used 12 vCPU-minutes."]}}